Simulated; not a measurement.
{"formula": "TlFeBr4", "space_group": "I4_1/amd", "property": "refractive index and optical absorption", "method": {"name": "r²SCAN+U+rVV10 by independent particles, moved to HSE06's gap, without excitons, local fields, phonons or spin–orbit coupling", "program": "dft", "known_error": "We have no test on magnets, and in our tests on 54 other crystals with direct gaps over 1.2 eV, it missed the refractive index measured below the gap by 3% on average."}, "notes": ["In a magnet one shift for all transitions is crude, and those within an ion's own shell, which colour many such crystals, are missing. Its magnetic order, with its orbitals, has less symmetry than the given structure, and so adds to any difference between polarisations. Domains, or warmth, would average that part out. If p, d or f levels of Tl form a band edge, spin–orbit coupling mixes them, which can brighten a weak or forbidden transition, though not one that parity forbids.", "The onsets share the error of HSE06's gap. In our tests on 44 magnetic insulators of 3d metals, HSE06 missed the measured gap, mostly an edge of absorption, by 0.7 eV on average, and was usually too wide.", "The remaining notes are on the crystal's structure and ground state.", "In our tests on five chlorides and bromides, the gap in r²SCAN with a U was up to 1.5 eV too narrow.", "r²SCAN+U+rVV10 can choose the wrong magnetic order, or give one to a crystal that really has none."], "caution": "Some of these results are doubtful; see the notes after them.", "structure": {"origin_choice": 2, "cell": {"a": 10.216, "c": 8.452}, "sites": [["Tl", "4a", 0, 0.75, 0.125], ["Fe", "4b", 0, 0.25, 0.375], ["Br", "16h", 0, 0.0661, 0.2078]], "relaxed_in": "r²SCAN+U+rVV10 (U = 2.5 eV on Fe)", "starting_structure": "a calculated one from the Alexandria database"}, "values": {"refractive_index_at_long_wavelengths": 1.98, "electronic_permittivity": 3.92, "refractive_index_at_589_nm": 2.13, "refractive_index_at_589_nm_by_polarisation": {"across c": 2.1, "along c": 2.19}, "birefringence_at_long_wavelengths": 0.071, "birefringence_at_589_nm": 0.103, "abbe_number": 5.9, "onset_of_direct_absorption_at_1_per_μm_eV": 2.81, "onset_above_band_gap_eV": 0.01, "onset_of_direct_absorption_at_10_per_μm_eV": 2.92, "direct_absorption_at_589_nm_per_μm": 0, "efficiency_of_an_ideal_solar_cell_0.5_μm_thick_by_direct_absorption_percent": 6.8}, "ground_state": {"method": "r²SCAN+U+rVV10", "program": "dft", "energy_above_hull_meV_per_atom": 44, "magnetic_order": "antiferromagnetic"}, "notes_on_the_results": {"notes": ["Every transition is moved up by 0.66 eV, which makes the least direct gap 2.80 eV, as in HSE06. That is also its band gap.", "The transition across r²SCAN+U+rVV10's least direct gap is weak: its Kane energy 2|p|²/m is 0.03 eV, as a mean over polarisations (0.03 across c and 0.04 along c). The first transition at that point whose mean Kane energy is 1 eV or more lies 2.80 eV higher.", "Up to 10 eV, the mean ε₂, smoothed by 0.1 eV, has peaks of 3.9 at 3.5 eV, 1.5 at 4.9 eV and 4.8 at 6.2 eV.", "Sunlight (AM1.5G) offers 3.1 mA/cm² above the band gap of 2.80 eV, of which a film 500 nm thick on a mirror, with no reflection at its front, absorbs 3.0. With only the radiative loss of a perfect absorber with that gap, a film's efficiency would be 6.8%.", "The order of its spins splits polarisations that the given structure makes alike, so the spread of the onsets is unsure, and the birefringence may owe something to that order.", "Spin–orbit coupling, which is left out, narrows the band gap by an estimated 0.06 eV, and may move the onsets by as much. The Abbe number would be lower, with the edge so near to blue light.", "The remaining notes are on the crystal's structure and ground state.", "Another structure of this formula, a measured one (COD 8103981) in space group Pnna, lies 37 meV per atom below the crystal."]}, "run_times": {"this_property": ["HSE06 single point with band energies (24 atoms, 9 k-points, bands at 7 k-points, spin-polarised): 89 s on 32 vCPUs (Intel Xeon).", "r²SCAN+U+rVV10 single point with independent-particle optics (24 atoms, 64 k-points, 16-point k-mesh for the optics, 283 bands, k·p interpolation between the k-points, spin-polarised): 2.4 min on 16 vCPUs (Intel Xeon).", "r²SCAN+U+rVV10 single point with independent-particle optics (24 atoms, 64 k-points, 1 k-point for the optics, 70 empty bands, spin-polarised): 2.3 min on 16 vCPUs (Intel Xeon).", "Together these used 2.0 vCPU-hours."]}}